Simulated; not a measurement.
{"formula": "Ca2FeAl2Si3O12(OH)", "space_group": "P2_1/m", "property": "orbital make-up of the electronic states", "method": {"name": "r²SCAN+U (U = 2.5 eV on Fe), with Löwdin's projections of the states", "program": "our DFT code", "known_error": "In our tests on eleven compounds of Cr to Ni, VASP's U, which acts on other orbitals than our DFT code's, gave the d states 1 to 9 points more of the valence edge, in one made the lowest empty state another band's, and moved the d states' centre up by up to 0.4 eV and the anion's p down by up to 0.6 in the five where those were compared, while another choice of orbitals often changes a share by 10 to 60% of itself."}, "notes": ["Our DFT code projects the states on free atoms' orbitals, made orthogonal by Löwdin's method, and our own script averages over energy, so counts and shares are approximate.", "A shell's centre is the mean energy of the middle 80% of its filled states, over all its element's atoms, and its marks are the means around their 10% and 90% points. Its count includes its share of the bonds, so a formally empty shell has one too.", "What a shell has below the lowest energy that is counted, as in the 2s bands of N, O and F, is left out, so its count can be short.", "Energies are from the valence-band top, and states are counted down to −12 eV. A shell may have gaps between its marks, so its centre is a mean and needn't be a level. Weight in a distant band can pull a mark far out, and the centre too.", "The U lowers the filled states of the shell that it acts on and raises the empty ones, so these figures depend on its size.", "The shares of the highest filled and the lowest empty state are means over any states that are degenerate with them. Those within 0.3 eV can differ, since a flatter band nearby can outweigh that state.", "The rest of the states lies in shells that aren't named, such as most elements' outer s, or in no orbital, as between the atoms. Most metals' empty p shells aren't projected on, so their neighbours' counts and shares take in part of that weight.", "The empty d shell of Ca is projected on for the shares, and not for the counts.", "The d shell of Ca is wide enough to take in part of the neighbours' states, so its weight in the filled states can be too high.", "The remaining notes are on the crystal's structure and ground state.", "In our tests on oxides, the gap in r²SCAN with a U missed measured ones by 0.5 eV on average, and was about as often too wide as too narrow.", "r²SCAN+U can choose the wrong magnetic order, or give one to a crystal that really has none."], "structure": {"cell": {"a": 8.909, "b": 5.651, "c": 10.154, "beta": 115.4}, "sites": [["Ca", "2e", 0.2467, 0.25, 0.3506], ["Ca", "2e", 0.3945, 0.25, 0.0743], ["Fe", "2e", 0.2951, 0.25, 0.7247], ["Al", "2a", 0, 0, 0], ["Al", "2c", 0, 0, 0.5], ["H", "2e", 0.0562, 0.25, 0.8269], ["Si", "2e", 0.6605, 0.25, 0.4521], ["Si", "2e", 0.6862, 0.25, 0.7742], ["Si", "2e", 0.8158, 0.25, 0.1806], ["O", "2e", 0.0515, 0.25, 0.6285], ["O", "2e", 0.0858, 0.25, 0.9311], ["O", "2e", 0.486, 0.25, 0.3164], ["O", "2e", 0.5309, 0.25, 0.8137], ["O", "2e", 0.6211, 0.25, 0.5964], ["O", "2e", 0.9302, 0.25, 0.09], ["O", "2e", 0.9574, 0.25, 0.3537], ["O", "4f", 0.2019, 0.5143, 0.1636], ["O", "4f", 0.2329, 0.507, 0.5392], ["O", "4f", 0.3051, 0.5191, 0.8573]], "relaxed_in": "r²SCAN+U (U = 2.5 eV on Fe)", "starting_structure": "a calculated one from the Materials Project"}, "values": {"filled_shells": {"Fe 3d": {"electrons_per_atom": 5.6, "centre_eV": -5.8, "lower_mark_eV": -7.1, "upper_mark_eV": -1.9}, "Al 3p": {"electrons_per_atom": 0.7, "centre_eV": -4.66, "lower_mark_eV": -7.2, "upper_mark_eV": -2.3}, "H 1s": {"electrons_per_atom": 0.4, "centre_eV": -6.6, "lower_mark_eV": -8.0, "upper_mark_eV": -4.3}, "Si 3p": {"electrons_per_atom": 0.9, "centre_eV": -4.65, "lower_mark_eV": -6.8, "upper_mark_eV": -2.2}, "O 2p": {"electrons_per_atom": 5.2, "centre_eV": -3.01, "lower_mark_eV": -6.2, "upper_mark_eV": -1.0}}, "shares_within_0.3_eV_of_the_valence_band_top_percent": {"O 2p": 78, "Fe 3d": 16, "Si 3p": 1, "Al 3p": 1, "the rest": 4}, "shares_within_0.3_eV_of_the_conduction_band_bottom_percent": {"Fe 3d": 90, "O 2p": 8, "the rest": 1}, "shares_of_the_highest_filled_state_percent": {"O 2p": 80, "Fe 3d": 15, "Si 3p": 1, "the rest": 4}, "shares_of_the_lowest_empty_state_percent": {"Fe 3d": 91, "O 2p": 7, "Ca 3d": 1, "the rest": 1}}, "ground_state": {"method": "r²SCAN+U", "program": "our DFT code", "energy_above_hull_meV_per_atom": 0, "magnetic_order": "antiferromagnetic"}, "run_times": {"this_property": ["Our DFT code, r²SCAN+U single point with density of states, 2 runs (88 atoms, 3×3×3 k-mesh, 210-point k-mesh for the density of states, spin-polarised): 10 to 11 min each on 16 vCPUs (AMD EPYC).", "Of these, the runs added for the analysis of the shells (methods run: r²SCAN+U) used 2.7 vCPU-hours.", "Of these, the runs added for the analysis of the band edges (methods run: r²SCAN+U) used 2.9 vCPU-hours.", "A calculation may also rest on runs that weren't added for it."]}}